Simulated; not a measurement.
{"formula": "MoO3", "space_group": "Pc", "property": "elastic stiffness", "method": {"name": "r²SCAN, from the stresses under strains of about 1% with the atoms relaxed, at 0 K", "program": "dft", "known_error": "In our tests of r²SCAN on semiconductors and insulators without moments, the bulk modulus was typically 6% from the measured one (167 crystals), and the shear modulus 4%, mostly too high (57)."}, "notes": ["The constants are the independent ones, in Voigt's notation, with x along a and y in the plane of a and b.", "The first three moduli are a polycrystal's, as Hill's means of Reuss's and Voigt's bounds, and they give the sound speeds and the Debye temperature. The hydrostatic bulk modulus is a single crystal's, in the limit of zero pressure. The minimum conductivity is Cahill's estimate of what vibrations alone would carry in the same solid fully disordered, at high temperature, and isn't the crystal's.", "An elastically stable crystal can still have unstable vibrations.", "The remaining notes are on the crystal's structure and ground state.", "The gap in r²SCAN is typically 20 to 30% too narrow, by our tests."], "caution": "Some of these results are doubtful; see the notes after them.", "structure": {"cell": {"a": 5.341, "b": 5.375, "c": 9.215, "beta": 124.83}, "sites": [["Mo", "2a", 0, 0.2418, 0], ["Mo", "2a", 0.4997, 0.2448, 0.4857], ["O", "2a", 0.2611, 0.4668, 0.4858], ["O", "2a", 0.3242, 0.0316, 0.9849], ["O", "2a", 0.3841, 0.2579, 0.264], ["O", "2a", 0.7641, 0.2426, 0.7688], ["O", "2a", 0.8202, 0.4669, 0.0487], ["O", "2a", 0.8862, 0.0355, 0.5488]], "relaxed_in": "r²SCAN", "starting_structure": "a calculated one from the Materials Project"}, "values": {"bulk_modulus_GPa": 34.0, "shear_modulus_GPa": 27.3, "young_modulus_GPa": 64.5, "poisson_ratio": 0.18, "elastically_stable": true, "elastic_constants_GPa": {"C11": 58.4, "C12": -6.5, "C13": 17.3, "C22": 113, "C23": 38.2, "C33": 52.8, "C44": 45.7, "C55": 52.3, "C66": 12.1, "C15": 0.5, "C25": -1.0, "C35": -8.7, "C46": -6.0}, "density_g_per_cm3": 4.4, "hydrostatic_bulk_modulus_GPa": 32.2, "bulk_modulus_bounds_GPa": [32.2, 35.8], "shear_modulus_bounds_GPa": [20.8, 33.7], "universal_anisotropy_index": 3.2, "bulk_over_shear_modulus": 1.25, "young_moduli_along_x_y_z_GPa": [48.1, 78.1, 32.0], "linear_compressibilities_along_x_y_z_per_TPa": [15.0, 6.45, 9.63], "longitudinal_sound_speed_km_per_s": 4.0, "transverse_sound_speed_km_per_s": 2.49, "mean_sound_speed_km_per_s": 2.74, "debye_temperature_K": 342, "minimum_lattice_thermal_conductivity_W_per_m_K": 0.88}, "measured": ["Measured on MoO3 (Pnma): Debye temperature 340 K (calorimetric, specific heat).", "Measured on MoO3 (orthorhombic, Pnma): density 4.6 g/cm³.", "Measured on MoO3 (molybdite, orthorhombic, Pnma): density 4.692 g/cm³ (294 K).", "Measured on MoO3 (orthorhombic, Pnma): density 4.692 g/cm³."], "ground_state": {"method": "r²SCAN", "program": "dft", "energy_above_hull_meV_per_atom": 15, "magnetic_order": "none"}, "notes_on_the_results": {"notes": ["The crystal is so anisotropic that its polycrystal's shear modulus, and what follows from that, is only a rough guide.", "The remaining notes are on the crystal's structure and ground state.", "The crystal's relaxation began in space group P1 with 16 atoms in the primitive cell, and ended within 0.03 Å of the higher symmetry of space group Pc.", "The crystal lies 15 meV per atom above another structure of this formula, one from the Materials Project in space group P2_1/c."]}, "run_times": {"this_property": ["r²SCAN relaxation in a fixed cell for the elastic constants, 13 runs (16 atoms, 96 k-points): from 12 s (1 step) to 41 s (6 steps) on 16 vCPUs (AMD EPYC), summing to 5.7 min."]}}